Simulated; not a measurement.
{"formula": "KPrTiO4", "space_group": "P4/nmm", "property": "orbital make-up of the electronic states", "method": {"name": "r²SCAN, with Löwdin's projections of the states", "program": "our DFT code", "known_error": "In our tests on 61 crystals, our DFT code and VASP agreed within 0.05 eV on a centre and 1 point on a share nine times in ten, but another choice of orbitals often changes a share by 10 to 60% of itself, and typically moves a centre by 0.1 eV, or by 0.3 for an early metal's d and 0.7 for a metal's p."}, "notes": ["Our DFT code projects the states on free atoms' orbitals, made orthogonal by Löwdin's method, and our own script averages over energy, so counts and shares are approximate.", "A shell's centre is the mean energy of the middle 80% of its filled states, over all its element's atoms, and its marks are the means around their 10% and 90% points. Its count includes its share of the bonds, so a formally empty shell has one too.", "What a shell has below the lowest energy that is counted, as in the 2s bands of N, O and F, is left out, so its count can be short.", "Energies are from the valence-band top, and states are counted down to −12 eV, or −17 for K 3p. A shell may have gaps between its marks, so its centre is a mean and needn't be a level. Weight in a distant band can pull a mark far out, and the centre too.", "The shares of the highest filled and the lowest empty state are means over any states that are degenerate with them. Those within 0.3 eV can differ, since a flatter band nearby can outweigh that state.", "The rest of the states lies in shells that aren't named, such as most elements' outer s, or in no orbital, as between the atoms. Most metals' empty p shells aren't projected on, so their neighbours' counts and shares take in part of that weight.", "The d shell of Pr is wide enough to take in part of the neighbours' states, so its weight in the filled states can be too high.", "The remaining notes are on the crystal's structure and ground state.", "Pr is calculated as trivalent, with its 4f electrons held in the core, so their moment and levels are left out. Its PAW file is pslibrary's, regenerated with an added f projector that was set by agreement with VASP.", "Pr's filled 4f level can really lie above the anions' bands, and narrow the gap greatly.", "The gap in r²SCAN is usually too narrow, unless a real 4f level lies inside it."], "structure": {"origin_choice": 2, "cell": {"a": 3.817, "c": 13.457}, "sites": [["K", "2c", 0.25, 0.25, 0.0927], ["Pr", "2c", 0.25, 0.25, 0.3948], ["Ti", "2c", 0.25, 0.25, 0.7573], ["O", "2c", 0.25, 0.25, 0.5694], ["O", "2c", 0.25, 0.25, 0.8867], ["O", "4f", 0.75, 0.25, 0.2741]], "relaxed_in": "r²SCAN", "starting_structure": "a guess, made by putting other elements into another crystal's structure, and relaxing or resizing it with learned potentials"}, "values": {"filled_shells": {"K 3p": {"electrons_per_atom": 6.0, "centre_eV": -11.75, "lower_mark_eV": -11.9, "upper_mark_eV": -11.6}, "Pr 5d": {"electrons_per_atom": 1.2, "centre_eV": -2.01, "lower_mark_eV": -3.6, "upper_mark_eV": -0.6}, "Ti 3d": {"electrons_per_atom": 2.0, "centre_eV": -2.82, "lower_mark_eV": -3.9, "upper_mark_eV": -1.4}, "O 2p": {"electrons_per_atom": 4.9, "centre_eV": -1.75, "lower_mark_eV": -3.6, "upper_mark_eV": -0.4}}, "shares_within_0.3_eV_of_the_valence_band_top_percent": {"O 2p": 93, "Pr 5d": 2, "Ti 3d": 1, "the rest": 3}, "shares_within_0.3_eV_of_the_conduction_band_bottom_percent": {"Ti 3d": 94, "O 2p": 3, "Pr 5d": 3}, "shares_of_the_highest_filled_state_percent": {"O 2p": 91, "Pr 5d": 3, "Ti 3d": 1, "the rest": 5}, "shares_of_the_lowest_empty_state_percent": {"Ti 3d": 97, "Pr 5d": 3}}, "ground_state": {"method": "r²SCAN", "program": "our DFT code", "energy_above_hull_meV_per_atom": 0, "magnetic_order_without_4f_moments": "none"}, "notes_on_the_results": {"notes": ["The highest energy at which K 3p holds most of the states is −11.54 eV, and the next band begins 7.10 eV above that."]}, "run_times": {"this_property": ["Our DFT code, r²SCAN single point with density of states (14 atoms, 147 k-points, 1,125-point k-mesh for the density of states): 23 s on 16 vCPUs (Intel Xeon)."]}}